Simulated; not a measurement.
{"formula": "Mg2Pt2Ga", "space_group": "C2/c", "property": "electric field gradients and quadrupole couplings", "method": {"name": "r²SCAN", "program": "dft", "known_error": "These runs use's own PAW data, which differ from the ground state's."}, "notes": ["The gradients are for atoms at rest. Vzz is the tensor's principal value of largest size. A coupling is the size of eQVzz/h, for the isotope's tabulated quadrupole moment Q (Stone, IAEA, INDC(NDS)-0833, 2021).", "Spin–orbit coupling is left out, which can move the gradients at and beside Pt. In our tests it moved some heavy elements' by next to nothing, and Bi's in Bi₂Se₃ by over half.", "We haven't compared a gradient at Pt with measurement, so the known error doesn't cover it."], "caution": "Some of these results are doubtful; see the notes after them.", "structure": {"cell": {"a": 9.65, "b": 5.107, "c": 7.358, "beta": 105}, "sites": [["Mg", "8f", 0.1559, 0.1434, 0.1547], ["Pt", "8f", 0.129, 0.3587, 0.5043], ["Ga", "4e", 0, 0.6652, 0.25]], "relaxed_in": "r²SCAN", "starting_structure": "a guess, made by putting other elements into another crystal's structure, and relaxing or resizing it with learned potentials"}, "values": {"sites": {"Mg": {"Vzz_1e21_V_per_m2": 1.42, "asymmetry": 0.79, "isotope": "25Mg", "quadrupole_coupling_size_MHz": 6.82, "highest_NQR_line_MHz": 1.87}, "Pt": {"Vzz_1e21_V_per_m2": -36.3, "asymmetry": 0.5, "Vzz_axis": "towards a neighbouring Pt"}, "Ga": {"Vzz_1e21_V_per_m2": -10.5, "asymmetry": 0.28, "isotope": "69Ga", "quadrupole_coupling_size_MHz": 43.6, "highest_NQR_line_MHz": 22.1}}}, "ground_state": {"method": "r²SCAN", "program": "dft", "energy_above_hull_meV_per_atom": 30, "magnetic_order": "none"}, "notes_on_the_results": {"notes": ["By Löwdin's projections in the DFT code, Pt's d orbitals hold 9.26 electrons, and dxy + dx²−y² − (dxz + dyz)/2 − dz² is +0.13, with z along the axis of Vzz. These counts move charge from anions to cations, so they compare only between sites with like neighbours, and to about 0.03 electron. A positive imbalance makes Vzz more positive, but uneven p orbitals, which aren't counted, often outweigh it.", "The gradient at Pt is what is left of large parts that cancel.", "At Mg and Ga, a coarser mesh of k-points may change the gradient by up to a quarter, or by 0.04 × 10²¹ V/m² where it is small.", "The remaining notes are on the crystal's structure and ground state.", "The crystal lies 30 meV per atom above another structure of this formula, one from Alexandria in space group Immm."]}, "run_times": {"this_property": ["r²SCAN single point with electric field gradients (10 atoms, 2,304 k-points): 42 s on 16 vCPUs (Intel Xeon).", "r²SCAN single point with electric field gradients on a coarser k-mesh as a check (10 atoms, 1,183 k-points): 1.7 min on 4 vCPUs (Intel Xeon).", "r²SCAN single point (10 atoms, 480 k-points): 16 s on 16 vCPUs (Intel Xeon).", "Together these used 22 vCPU-minutes."]}}